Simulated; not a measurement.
{"formula": "ZrFe4Al8", "space_group": "I4/mmm", "property": "magnetic ground state among collinear orders", "method": {"name": "r²SCAN", "program": "dft", "known_error": "On metals of V to Ni other than oxides and halides in our tests, it told rightly whether a magnet has a net moment or is an antiferromagnet in 82 of 96, made strong magnets' net moments 14% too large on average, and gave moments to 13 of 22 that have no magnetic order. Its competing phases and elements may have used one too. Put on one zero, their energies agreed within 0.13 meV per atom in nine of ten, but about one magnetic run in fifty ended in another state."}, "notes": ["The moments are spins alone, and a site's is that within a sphere whose radius is about 0.4 of its atom's shortest bond.", "A label such as Al1 counts that element's sites, in the structure's order.", "Moments that are too large can reverse the polarisation's sign, as they do in iron.", "In our tests r²SCAN made most magnetic metals' net moments too large, a few by over half. A weak moment can be several times too large, and even a large one may not be real."], "caution": "Some of these results are doubtful; see the notes after them.", "structure": {"cell": {"a": 8.604, "c": 4.952}, "sites": [["Zr", "2a", 0, 0, 0], ["Fe", "8f", 0.25, 0.25, 0.25], ["Al", "8i", 0.3381, 0, 0], ["Al", "8j", 0.2838, 0.5, 0]], "relaxed_in": "r²SCAN", "starting_structure": "a calculated one from the Materials Project"}, "values": {"magnetic_order": "ferromagnetic", "kind_of_order_is_decided_in_this_method": true, "net_moment_μB_per_formula_unit": 6.36, "magnetisation_T": 0.4, "site_moments_μB": {"Zr": -0.26, "Fe": 1.89, "Al1": -0.04, "Al2": -0.05}, "spin_polarisation_at_fermi_level_percent": -8, "list_of_orders": [{"order": "parallel spins", "energy_meV_per_magnetic_atom": 0}, {"order": "spins opposed in none of the Fe–Fe pairs at 2.48 Å, 1/4 at 4.30 Å and half at 6.08 Å", "energy_meV_per_magnetic_atom": 12.8}, {"order": "spins opposed in none of the Fe–Fe pairs at 2.48 Å, all at 4.30 Å and none at 6.08 Å", "energy_meV_per_magnetic_atom": 16.3}, {"order": "spins opposed in none of the Fe–Fe pairs at 2.48 Å, half at 4.30 Å and all at 6.08 Å", "energy_meV_per_magnetic_atom": 19.5}, {"order": "spins opposed in all of the Fe–Fe pairs at 2.48 Å, all at 4.30 Å and none at 6.08 Å", "energy_meV_per_magnetic_atom": 321}]}, "ground_state": {"method": "r²SCAN", "program": "dft", "energy_above_hull_meV_per_atom": 0}, "notes_on_the_results": {"notes": ["By their coarse meshes of k-points, the list's energies can be several meV off.", "The polarisation is averaged over about 0.1 eV, and is negative since it favours the minority spin.", "The opposed moments on Zr are too small to count in the order's name, and over 0.5 μB they would make it ferrimagnetic.", "This is the lowest state found from 16 collinear starts. The list's distances and energies, per Fe, are from rougher runs with fewer k-points, on the structure relaxed from parallel spins. With the two compared states relaxed and with the full k-points, the best other state of short period lies 13.6 meV per Fe higher. An order that turns over less often, as with two layers up and two down, lies closer to parallel spins, at +12.6 meV per Fe with the full k-points, but isn't counted as the best other state. The list leaves out further states, from +19.9 up."]}}